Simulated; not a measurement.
{"formula": "TiMnRuSb", "space_group": "F-43m", "property": "band gap under pressure", "method": {"name": "r²SCAN, from cells of slightly less and more volume with the shape and atoms relaxed, at 0 K", "program": "dft", "known_error": "In our tests of r²SCAN on nine mostly stiff crystals without moments, the gap's dE/d ln V was on average 1.0 eV from the measured one and its dE/dP 7 meV per GPa, though a soft crystal's error per GPa can be many times that."}, "notes": ["The slopes leave out spin–orbit coupling, which can change them."], "caution": "Some of these results are doubtful; see the notes after them.", "values": {"gap_slope_with_pressure_meV_per_GPa": -5.3, "gap_slope_with_log_volume_eV": 1.15, "least_direct_gap_slope_with_log_volume_eV": -0.55, "hydrostatic_bulk_modulus_GPa": 218}, "structure": {"cell": {"a": 6.143}, "sites": [["Ti", "4a", 0, 0, 0], ["Mn", "4c", 0.25, 0.25, 0.25], ["Ru", "4d", 0.75, 0.75, 0.75], ["Sb", "4b", 0.5, 0.5, 0.5]], "relaxed_in": "r²SCAN", "starting_structure": "a calculated one from the Open Quantum Materials Database"}, "ground_state": {"method": "r²SCAN", "program": "dft", "energy_above_hull_meV_per_atom": 204, "band_gap_eV": 0.42, "band_gap_with_spin_orbit_eV": 0.4, "magnetic_order": "none"}, "notes_on_the_results": {"notes": ["With 2% less and more volume (steps of 0.02 in ln V), and the shape and atoms relaxed, the pressure changes by +4.56 and −4.16 GPa, which is a bulk modulus of 218 GPa.", "The r²SCAN gap changes by −24 meV when squeezed and by +22 meV when stretched, so dE/d ln V is 1.15 eV and dE/dP is −5.3 meV per GPa.", "The least direct gap changes by +7 meV when squeezed and by −15 meV when stretched, so its dE/d ln V is −0.55 eV and its dE/dP is 2.5 meV per GPa. The two sides differ, so that slope is rough.", "A slope of under 1 eV in the volume is within the method's error, so even its sign is unsure.", "The remaining notes are on the crystal's structure and ground state.", "In r²SCAN, a gap as narrow as this crystal's is often half the real one, or less."]}, "run_times": {"this_property": ["r²SCAN relaxation in a fixed cell, 3 runs (4 atoms, 9×9×9 k-mesh, 1 step): 3 to 4 s each on 4 vCPUs (AMD EPYC), summing to 11 s.", "r²SCAN single point with band energies, 3 runs (4 atoms, 7×7×7 k-mesh, bands at 33 k-points): 6 to 7 s each on 4 vCPUs (AMD EPYC), summing to 19 s.", "Together these used 2.0 vCPU-minutes."]}}